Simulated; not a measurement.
{"formula": "La8Co2Ir", "space_group": "C2/m", "property": "altermagnetism and spin splitting", "method": {"name": "r²SCAN", "program": "dft", "known_error": "Its classing of a given order agreed with a second analysis for all 137 antiferromagnets in our tests, so it is as sure as the calculated order and structure."}, "notes": ["The values leave out spin–orbit coupling.", "The remaining notes are on the crystal's structure and ground state.", "r²SCAN puts the magnetic metals Cr, Fe and Co too low in energy beside many of their compounds, so one that has been made can seem unstable, most of all where that element is among its competing phases."], "caution": "The crystal's structure or ground state is in some doubt; see the notes after the results.", "structure": {"cell": {"a": 19.387, "b": 3.936, "c": 9.101, "beta": 93.13}, "sites": [["La", "4i", 0.1052, 0, 0.552], ["La", "4i", 0.1523, 0, 0.9549], ["La", "4i", 0.2725, 0, 0.6675], ["La", "4i", 0.488, 0, 0.7861], ["Co", "4i", 0.3368, 0, 0.2806], ["Ir", "2a", 0, 0, 0]], "relaxed_in": "r²SCAN", "starting_structure": "a calculated one from the Alexandria database"}, "values": {"is_altermagnet": false, "largest_spin_moment_within_a_sphere_μB": 0.37}, "ground_state": {"method": "r²SCAN", "program": "dft", "energy_above_hull_meV_per_atom": 82, "magnetic_order": "antiferromagnetic", "kind_of_order_is_decided_in_this_method": false}, "notes_on_the_results": {"notes": ["In the calculated order, spins are parallel out to 6.28 Å, and opposed in all of the Co–Co pairs at 7.30 Å and in none at 7.87 Å. The real crystal's pattern can be another.", "It isn't an altermagnet, since a translation takes one spin's atoms to the other's, which makes the two spins' bands the same at every k-point. None of the orders that were searched is one.", "The remaining notes are on the crystal's structure and ground state.", "The magnetic order is undecided, since the lowest states are too close to rank with confidence. DFT often gives a metal weak moments that the real one lacks, so this one's may not be real."]}}